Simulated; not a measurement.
{"formula": "Sc2MgPd4Al", "space_group": "R-3m", "property": "relaxed structure and formation energy", "method": {"name": "r²SCAN", "program": "dft", "known_error": "On alloys and other crystals with few anions or none in our tests, it missed measured formation enthalpies by 0.05 eV per atom and volumes by 1.5% on average. Its competing phases and elements may have used any of our builds. Put on one zero, their energies agreed within 0.13 meV per atom in nine of ten, but about one magnetic run in fifty ended in another state."}, "notes": ["A learned potential took the relaxation's first steps, and DFT finished it. No distortion of lower symmetry was looked for, except any that an order of spins or orbitals brings, so the crystal may be unstable against one.", "The hull is built from a list of measured and predicted phases of these elements, in the same method. Most of those were relaxed by a learned potential and then loosely by DFT, which in a few left the potential's cell as it was.", "In our tests the cohesive energies of 22 transition metals missed by 0.4 eV per atom on average, and a compound carries its elements' errors in proportion.", "The states at the Fermi level are averaged over about 0.1 eV.", "A label such as Pd1 counts that element's sites, in the structure's order.", "The formation energy is relative to hcp Sc (ferromagnetic in r²SCAN, unlike the real metal; the moments lower that metal by about 40 meV per Sc atom), hcp Mg, fcc Pd (ferromagnetic in r²SCAN, unlike the real metal; the moments lower that metal by about 10 meV per Pd atom) and fcc Al."], "structure": {"cell": {"a": 4.525, "c": 22.181}, "sites": [["Sc", "6c", 0, 0, 0.2495], ["Mg", "3a", 0, 0, 0], ["Pd", "6c", 0, 0, 0.1277], ["Pd", "6c", 0, 0, 0.378], ["Al", "3b", 0, 0, 0.5]], "relaxed_in": "r²SCAN", "before_relaxation": {"source": "a calculated one from the Alexandria database", "space_group": "R-3m", "cell": {"a": 4.547, "c": 22.398}, "sites": [["Sc", "6c", 0, 0, 0.2497], ["Mg", "3a", 0, 0, 0], ["Pd", "6c", 0, 0, 0.128], ["Pd", "6c", 0, 0, 0.3779], ["Al", "3b", 0, 0, 0.5]]}}, "values": {"formation_energy_eV_per_atom": -0.898, "energy_above_hull_meV_per_atom": 0, "cohesive_energy_eV_per_atom": 4.62, "band_gap_eV": 0.0, "states_at_fermi_level_per_eV_per_atom": 0.52, "unenhanced_sommerfeld_coefficient_mJ_per_K2_per_mol_of_atoms": 1.21, "density_g_per_cm3": 7.18, "volume_Å3_per_atom": 16.39, "magnetic_order": "none", "dimensions_of_bonding": 3, "is_polar": false, "nearest_neighbours_Å": {"Sc–Pd": 2.7, "Pd–Al": 2.71, "Mg–Pd": 2.79}, "neighbours": {"Sc": "8 Pd at 2.70 to 2.85 Å, 3 Al at 3.19 Å and 3 Mg at 3.21 Å", "Mg": "8 Pd (6 at 2.79 and 2 at 2.83 Å) and 6 Sc at 3.21 Å", "Pd1": "4 Sc (1 at 2.70 and 3 at 2.79 Å), 3 Al at 2.75 Å, 1 Mg at 2.83 Å and 6 Pd (3 at 3.13 and 3 at 3.20 Å)", "Pd2": "1 Al at 2.71 Å, 4 Sc (3 at 2.75 and 1 at 2.85 Å), 3 Mg at 2.79 Å and 6 Pd (3 at 3.20 and 3 at 3.28 Å)", "Al": "8 Pd (2 at 2.71 and 6 at 2.75 Å) and 6 Sc at 3.19 Å"}, "lowest_mixture_of_other_formulas": [{"formula": "ScPd2Al", "space_group": "Fm-3m", "share_of_atoms": 0.5, "formation_energy_eV_per_atom": -0.965, "structure_is_from": "the Materials Project"}, {"formula": "ScMgPd2", "space_group": "Fm-3m", "share_of_atoms": 0.5, "formation_energy_eV_per_atom": -0.831, "structure_is_from": "the Materials Project"}], "energy_above_that_mixture_meV_per_atom": -1}, "notes_on_the_results": {"notes": ["Another structure of this formula, one from OQMD in space group P4/mmm, lies 5 meV per atom above the crystal, which counts as a tie, and has nearly the same volume.", "No lower state came from starting with parallel or opposed spins."]}, "run_times": {"relaxation_and_ground_state": ["The learned potential PET-MAD, first guess at the structure, which DFT may not use (8 atoms): 14 s on 4 vCPUs (AMD EPYC).", "r²SCAN single point, 9 runs: from 5 s (8 atoms, 256 k-points, light settings) to 30 s (16 atoms, 128 k-points, spin-polarised, light settings) on 4 vCPUs (AMD EPYC), summing to 2.1 min.", "r²SCAN single point, 2 runs (16 atoms, 128 k-points, spin-polarised, light settings): 14 to 17 s each on 16 vCPUs (AMD EPYC).", "r²SCAN relaxation (8 atoms, 256 k-points, 4 steps): 12 s on 4 vCPUs (AMD EPYC).", "r²SCAN relaxation (8 atoms, 864 k-points, 4 steps): 12 s on 16 vCPUs (AMD EPYC).", "r²SCAN single point with band energies (8 atoms, 392 k-points, bands at 180 k-points): 9 s on 16 vCPUs (AMD EPYC).", "Together these used 24 vCPU-minutes."]}}